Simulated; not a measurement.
{"material": "amorphous Hf₇₉Sr₂₁ oxide", "family": "amorphous high-κ oxides", "design": {"base": "Hf", "second": "Sr", "second_percent": 21, "third": null, "third_percent": 0, "fourth": null, "fourth_percent": 0, "nitrogen": 0}, "nominal_atomic_percent": {"Hf": 28.32, "O": 64.16, "Sr": 7.53}, "method": "One cell of this glass, which learned potentials quenched from the melt and DFT then relaxed. One cell's values scatter about the glass's. Springs kept the hot anions from pairing. So fast a quench leaves more disorder than a real glass has, and the composition may really crystallise or unmix. VASP then calculated the cells in r²SCAN+rVV10 at one k-point, without spin. A cell counts as relaxed if no force is over 0.15 eV/Å. A learned potential proposes how the ions follow a strain or a field, and directions in which it slides are pinned. That can leave one cell's modulus a fifth too high. The moduli are Voigt's averages, an upper bound. Neighbours are counted within 1.32 times the cation's usual distance to its three nearest anions, and their means are over the cations. The mean bond length averages each kind of bond's median. The formation energy is from the elements' crystals and molecules, whose runs had their own cutoff and k-meshes, with no correction. The electrons' responses are plain r²SCAN's. The spectrum is of independent electrons on a finer mesh, with the empty bands raised by HSE06's shift. Tauc's line is fitted where α is 30,000 to 200,000 per cm, and no gap is given where it ends well below the cells' lowest transitions. The index is at 633 nm, from ε∞ in a finite field, with that spectrum's dispersion.", "check_against_measurements": {"summary": "Against measurements on dense films and bulk glasses of oxides and oxynitrides, this method's mean error, and its root-mean-square error in a change, were: density 1% low and 5% (45 cases); Young's modulus 18% low and 21% (29 cases); index 1% high and 3% (34 cases); dielectric constant κ 3% low and 37% (76 cases); Tauc gap 13% low and 23% (31 cases, and 1 with no value). Over amorphous materials of all sorts, they were 1% high and 2% for 50 bond lengths, and 1% high and 13% for 53 coordination numbers. No formation energy or thermal conductivity was compared.", "properties": {"density": {"bar": "met", "least_change_taken_as_resolved": "12%"}, "Young's modulus": {"bar": "missed, with an error in a change of 21% (23% among films), against a bar of 11% and 64% for predicting no change", "least_change_taken_as_resolved": "26%"}, "refractive index": {"bar": "missed, with an error in a change of 4.1% among films, against a bar of 3.5% and 19% for predicting no change", "least_change_taken_as_resolved": "7%"}, "dielectric constant κ": {"bar": "missed, with an error in a change of 37% (45% among films), against a bar of 15% and 90% for predicting no change", "least_change_taken_as_resolved": "57%"}, "Tauc gap": {"bar": "missed, with an error in a change of 23%, against a bar of 9% and 39% for predicting no change", "least_change_taken_as_resolved": "26%"}, "mean bond length": {"bar": "missed, with an error in a change of 2.7% among films, against a bar of 2% and 22% for predicting no change", "least_change_taken_as_resolved": "4%"}, "mean coordination number": {"bar": "missed, with an error in a change of 13% (15% among films), against a bar of 10% and 69% for predicting no change", "least_change_taken_as_resolved": "17%"}}}, "atoms_in_the_cell": {"Hf": 28, "O": 64, "Sr": 8}, "density_g_per_cm3": 8.369, "youngs_modulus_gpa": 135.156, "mean_coordination": 6.667, "mean_bond_length_angstrom": 2.24, "formation_energy_ev_per_atom": -3.661, "static_dielectric_constant": 18.758, "refractive_index": 2.019, "tauc_gap_ev": 5.552, "bulk_modulus_gpa": 106.395, "shear_modulus_gpa": 52.456, "electronic_dielectric_constant": 3.962, "hse06_gap_between_levels_at_gamma_ev": 5.449, "failures": [], "structure_from_the_learned_potential": {"cubic_cell_side_angstrom": 11.047, "positions_angstrom": {"Hf": [[9.092, 8.66, 9.865], [5.376, 4.816, 10.615], [9.325, 1.749, 6.262], [4.235, 10.43, 7.937], [6.403, 1.936, 1.407], [1.906, 9.33, 10.194], [0.759, 2.639, 4.244], [1.059, 3.316, 7.372], [5.877, 8.501, 10.121], [10.572, 5.866, 9.746], [4.448, 10.432, 1.552], [0.083, 8.552, 7.063], [7.499, 8.848, 2.386], [3.74, 1.415, 4.913], [6.683, 0.203, 4.214], [2.401, 4.626, 10.179], [10.909, 3.355, 0.553], [6.78, 0.58, 9.271], [6.875, 6.041, 8.04], [7.732, 9.16, 6.648], [5.796, 6.761, 4.718], [6.429, 3.512, 4.864], [2.517, 5.882, 4.836], [3.246, 1.52, 10.269], [2.901, 6.869, 7.771], [3.61, 7.293, 1.988], [10.063, 10.126, 4.508], [10.05, 0.412, 9.147]], "O": [[3.99, 7.118, 5.925], [5.995, 7.517, 2.8], [0.821, 5.187, 0.354], [6.372, 6.489, 10.158], [10.841, 1.596, 7.67], [8.394, 10.605, 10.081], [4.839, 1.253, 8.694], [8.081, 3.244, 6.003], [7.562, 8.543, 0.377], [0.297, 9.654, 3.128], [5.917, 5.017, 6.323], [1.495, 6.149, 9.129], [9.345, 4.529, 0.077], [2.102, 7.995, 0.568], [4.685, 0.299, 3.531], [2.241, 1.503, 3.433], [6.452, 10.823, 1.939], [2.659, 10.833, 0.473], [4.35, 8.42, 8.66], [2.357, 4.935, 6.769], [5.466, 10.484, 10.388], [0.015, 3.994, 9.058], [4.189, 5.896, 3.596], [10.349, 1.644, 10.692], [6.574, 9.247, 4.823], [6.307, 10.263, 7.724], [1.63, 4.403, 3.859], [8.878, 7.575, 2.855], [1.283, 7.198, 6.076], [2.012, 7.132, 3.335], [6.371, 4.243, 8.926], [9.562, 9.782, 7.958], [0.493, 10.108, 5.95], [4.42, 3.293, 4.513], [10.387, 1.14, 4.611], [6.11, 3.974, 1.254], [9.502, 8.421, 5.685], [1.826, 8.617, 8.249], [7.071, 2.166, 3.319], [3.61, 9.14, 2.764], [3.618, 10.803, 6.158], [7.185, 1.953, 10.681], [10.7, 3.534, 5.833], [8.482, 10.422, 3.236], [10.855, 2.783, 2.408], [10.276, 7.48, 8.587], [4.711, 8.468, 0.65], [4.497, 1.494, 1.038], [3.968, 5.574, 8.951], [8.719, 5.51, 8.11], [8.374, 1.283, 8.142], [8.307, 11.046, 5.733], [4.157, 3.339, 10.318], [2.387, 2.856, 8.806], [7.139, 7.198, 6.284], [11.037, 9.887, 10.284], [2.635, 10.985, 9.062], [2.104, 2.276, 5.936], [7.498, 8.129, 8.637], [7.114, 5.264, 4.031], [5.824, 1.499, 5.591], [3.667, 5.547, 0.629], [1.882, 2.745, 0.306], [9.794, 7.204, 0.013]], "Sr": [[8.563, 3.396, 9.193], [2.365, 9.25, 4.702], [0.121, 7.481, 1.964], [9.156, 5.643, 5.578], [3.452, 3.63, 2.285], [4.457, 3.476, 7.57], [0.609, 0.428, 1.66], [7.862, 5.794, 1.587]]}}, "structure_relaxed_by_dft": {"cubic_cell_side_angstrom": 11.008, "positions_angstrom": {"Hf": [[9.062, 8.639, 9.866], [5.359, 4.795, 10.571], [9.288, 1.75, 6.221], [4.195, 10.365, 7.901], [6.402, 1.923, 1.394], [1.875, 9.302, 10.191], [0.75, 2.627, 4.229], [1.058, 3.298, 7.351], [5.869, 8.493, 10.085], [10.53, 5.861, 9.718], [4.425, 10.395, 1.525], [0.106, 8.513, 7.047], [7.471, 8.823, 2.425], [3.718, 1.406, 4.897], [6.66, 0.215, 4.189], [2.383, 4.616, 10.148], [10.864, 3.354, 0.54], [6.726, 0.608, 9.205], [6.86, 6.037, 8.017], [7.731, 9.133, 6.655], [5.785, 6.754, 4.697], [6.409, 3.519, 4.843], [2.543, 5.833, 4.829], [3.235, 1.513, 10.233], [2.919, 6.848, 7.758], [3.657, 7.249, 1.999], [10.025, 10.069, 4.499], [9.983, 0.411, 9.108]], "O": [[3.992, 7.098, 5.904], [5.944, 7.46, 2.734], [0.812, 5.193, 0.37], [6.35, 6.476, 10.122], [10.779, 1.605, 7.649], [8.312, 10.57, 10.02], [4.8, 1.243, 8.633], [8.049, 3.252, 5.981], [7.534, 8.521, 0.403], [0.301, 9.581, 3.122], [5.897, 5.021, 6.29], [1.488, 6.131, 9.082], [9.293, 4.519, 0.072], [2.086, 7.963, 0.582], [4.677, 0.312, 3.507], [2.221, 1.483, 3.417], [6.432, 10.791, 1.924], [2.616, 10.799, 0.496], [4.377, 8.353, 8.594], [2.36, 4.903, 6.755], [5.403, 10.465, 10.339], [0.055, 3.97, 9.075], [4.208, 5.84, 3.592], [10.27, 1.64, 10.651], [6.585, 9.175, 4.715], [6.271, 10.208, 7.688], [1.616, 4.387, 3.831], [8.851, 7.542, 2.906], [1.28, 7.159, 6.056], [2.047, 7.093, 3.335], [6.362, 4.229, 8.879], [9.51, 9.747, 7.918], [0.486, 10.088, 5.946], [4.382, 3.303, 4.538], [10.345, 1.123, 4.575], [6.078, 3.954, 1.267], [9.484, 8.367, 5.679], [1.847, 8.599, 8.23], [7.065, 2.156, 3.316], [3.634, 9.101, 2.765], [3.605, 10.741, 6.115], [7.151, 1.971, 10.614], [10.654, 3.517, 5.812], [8.48, 10.418, 3.2], [10.797, 2.776, 2.401], [10.262, 7.494, 8.593], [4.668, 8.436, 0.618], [4.489, 1.497, 1.029], [3.963, 5.547, 8.935], [8.722, 5.524, 8.098], [8.317, 1.286, 8.081], [8.275, 10.988, 5.71], [4.139, 3.323, 10.287], [2.386, 2.817, 8.766], [7.12, 7.191, 6.267], [10.957, 9.859, 10.261], [2.618, 10.928, 9.044], [2.086, 2.248, 5.922], [7.487, 8.103, 8.611], [7.114, 5.263, 4.006], [5.803, 1.503, 5.581], [3.657, 5.533, 0.635], [1.861, 2.739, 0.296], [9.744, 7.169, 0.05]], "Sr": [[8.554, 3.39, 9.133], [2.343, 9.213, 4.658], [0.145, 7.379, 1.988], [9.139, 5.682, 5.515], [3.453, 3.602, 2.27], [4.445, 3.457, 7.526], [0.537, 0.419, 1.672], [7.821, 5.794, 1.565]]}}, "run_times": ["melt and quench on the learned potential PET-MAD-S 1.6 (with VASP's single points, to correct its pressure), 6 runs (98 to 100 atoms): 6,552 to 9,594 s each on 4 vCPUs (AMD EPYC, Intel Xeon).", "r²SCAN+rVV10 relaxation in VASP, 6 runs (98 to 100 atoms): 321 to 2,316 s each on 16 vCPUs (AMD EPYC).", "r²SCAN response to a field in VASP, 4 runs (98 to 100 atoms): 1,190 to 5,933 s each on 16 vCPUs (AMD EPYC).", "r²SCAN+rVV10 force constants in VASP, 4 runs (98 to 100 atoms): 609 to 1,777 s each on 16 vCPUs (AMD EPYC).", "r²SCAN+rVV10 elastic constants in VASP, 6 runs (98 to 100 atoms): 743 to 1,917 s each on 16 vCPUs (AMD EPYC).", "HSE06 levels in VASP, 4 runs (98 to 100 atoms): 218 to 458 s each on 16 vCPUs (AMD EPYC).", "r²SCAN optical spectrum in VASP, 4 runs (98 to 100 atoms): 550 to 719 s each on 16 vCPUs (AMD EPYC)."]}